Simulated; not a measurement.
{"formula": "Ce2Te4O11", "space_group": "C2/c", "property": "band gap and magnetic moments under pressure", "method": {"name": "r²SCAN+U (U = 1 eV on Ce), from cells of slightly less and more volume with the shape and atoms relaxed, at 0 K", "program": "dft", "known_error": "In our tests of r²SCAN on nine mostly stiff crystals without moments, the gap's dE/d ln V was on average 1.0 eV from the measured one and its dE/dP 7 meV per GPa, though a soft crystal's error per GPa can be many times that, and those tests say nothing of a magnet's slopes."}, "notes": ["The slopes leave out spin–orbit coupling, which can change them.", "The remaining notes are on the crystal's structure and ground state.", "In our tests on UO₂, CeO₂ and CeF₃, the gap in r²SCAN+U was about 1 to 3 eV too narrow (against the measured gaps in Chen and Kaltsoyannis, J. Phys. Chem. C 126, 11426, 2022; Lukens et al., Chemical Science, 2023; and Itoh et al., Journal of Luminescence, 2009).", "r²SCAN+U can choose the wrong magnetic order, or give one to a crystal that really has none."], "caution": "The crystal's structure or ground state is in some doubt; see the notes after the results.", "structure": {"cell": {"a": 12.784, "b": 5.29, "c": 16.475, "beta": 105.34}, "sites": [["Ce", "8f", 0.1182, 0.2467, 0.0376], ["Te", "8f", 0.1186, 0.2267, 0.7014], ["Te", "8f", 0.1315, 0.2194, 0.3724], ["O", "4e", 0, 0.6522, 0.25], ["O", "8f", 0.0262, 0.0932, 0.6018], ["O", "8f", 0.0751, 0.3773, 0.4536], ["O", "8f", 0.1437, 0.4494, 0.1705], ["O", "8f", 0.2058, 0.042, 0.9414], ["O", "8f", 0.2517, 0.4268, 0.3722]], "relaxed_in": "r²SCAN+U (U = 1 eV on Ce)", "starting_structure": "a measured one from the Crystallography Open Database"}, "values": {"gap_slope_with_pressure_meV_per_GPa": -98.3, "gap_slope_with_log_volume_eV": 4.47, "least_direct_gap_slope_with_log_volume_eV": 4.55, "log_moment_slope_with_log_volume": 0.03, "hydrostatic_bulk_modulus_GPa": 45.5}, "ground_state": {"method": "r²SCAN+U", "program": "dft", "energy_above_hull_meV_per_atom": 0, "band_gap_eV": 1.49, "band_gap_with_spin_orbit_eV": 1.43, "magnetic_order": "ferromagnetic", "kind_of_order_is_decided_in_this_method": false}, "notes_on_the_results": {"notes": ["With 2% less and more volume (steps of 0.02 in ln V), and the shape and atoms relaxed, in the same magnetic order, the pressure changes by +0.99 and −0.83 GPa, which is a bulk modulus of 45.5 GPa. Each 1% of volume changes a by 0.20%, b by 0.25% and c by 0.42%, and the angles too.", "The r²SCAN+U gap changes by −95 meV when squeezed and by +83 meV when stretched, so dE/d ln V is 4.47 eV and dE/dP is −98.3 meV per GPa.", "The least direct gap changes by −101 meV when squeezed and by +80 meV when stretched, so its dE/d ln V is 4.55 eV and its dE/dP is −100.0 meV per GPa.", "The integral of the spin density's size, which is 0.13 μB per atom, changes by −0.06% when squeezed and by +0.06% when stretched, so d ln m/d ln V is 0.03. The net moment doesn't change.", "The remaining notes are on the crystal's structure and ground state.", "The magnetic order is undecided, since the lowest states are too close to rank with confidence."]}, "run_times": {"this_property": ["r²SCAN+U relaxation in a fixed cell, 9 runs (34 atoms, 98 k-points, spin-polarised): from 2.8 min (3 steps) to 35 min (10 steps) on 16 vCPUs, summing to 2.2 h.", "r²SCAN+U single point with band energies, 3 runs (34 atoms, 98 k-points, bands at 34 k-points, spin-polarised): 2.8 to 7.2 min each on 16 vCPUs (Intel Xeon), summing to 14 min.", "Together these used 39 vCPU-hours."]}}